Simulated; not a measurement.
{"series": "HF splitting across the bonds of amorphous Si₄O₅N₂", "what_changes": "the bond", "about": "These values are gathered from the members' own records, and the series may have further members that aren't given here. A pair of members is compared in the methods that have both. The methods disagree on it if two put it in opposite orders, each by more than any stated margin, and it's otherwise too close to tell if one is within that margin. Signs are counted likewise. A percentage is null where the mean size is within the margin. Agreement between methods doesn't show that they're right.", "quantities": [{"quantity": "the lowest top over the free gas, in eV", "methods_and_checks": ["Plane-wave PAW DFT in VASP 6.6.1, at Γ, in periodic amorphous cells with no surface, which a learned potential quenched or annealed and DFT relaxed. The learned potential PET-MAD searched the bonds, and r²SCAN+rVV10 repeated a few. The other methods are single points at its structures. A molecule H–Y splits across a bond M–X, to give M–Y and X–H. It reacts, with no second one to help it, and energies have no zero-point term. A top is a path's highest saddle, and its barrier counts from the lowest minimum found before it, inside the film. A lowest value is among the few bonds that DFT repeated, and a typical one is a mean over about three near the potential's median. Energies over the free gas include the strain of making room in a cell of fixed volume, which a surface would spare, and which can outweigh the bonds' own energies in a dense film or for a large molecule. At a metal, Y usually ends among several cations, of which M is only one and needn't be the nearest, so a film's different bonds can give much the same products. In a silicate X may have no second Si, so that the reaction there cuts no bridge between two Si. These reactions missed our thin check against measurements: the lowest energies of reaction were about 1.1 eV (530%) too low, the measured ones lay between our lowest and typical ones, and one of three orders was wrong. In small molecules all four functionals put such tops about 0.2 eV (15%) under CCSD(T)'s, so their agreement doesn't bound the error. A typical value is also unsure by about 0.2 eV (11 to 27%), from the choice of bonds. In films with a metal, a harder search moved values by up to 0.4 eV (about half their size), and a large molecule's typical ones by far more."], "members": [{"member": "Si–N", "note": "M and X stay bonded.", "r²SCAN+rVV10": -0.33, "r²SCAN": -0.18, "rev-vdW-DF2": -0.24, "PBE0-D3(BJ)": -0.18}, {"member": "Si–O", "r²SCAN+rVV10": 0.1, "r²SCAN": 0.25, "rev-vdW-DF2": 0.13, "PBE0-D3(BJ)": 0.25}], "agreement": {"margin": 0.1, "all methods": {"on_each_member's_sign": {"agree": 1, "disagree": 0, "too_close_to_tell": 1}, "on_each_pair's_order": {"agree": 1, "disagree": 0}}, "r²SCAN against r²SCAN+rVV10": {"on_each_member's_sign": {"agree": 1, "disagree": 0, "too_close_to_tell": 1}, "on_each_pair's_order": {"agree": 1, "disagree": 0}, "mean_difference": 0.15, "mean_absolute_difference_as_percent_of_the_mean_size": 69.8, "mean_absolute_difference_in_changes_between_members_as_percent_of_their_mean_size": 0.0}, "rev-vdW-DF2 against r²SCAN+rVV10": {"on_each_member's_sign": {"agree": 1, "disagree": 0, "too_close_to_tell": 1}, "on_each_pair's_order": {"agree": 1, "disagree": 0}, "mean_difference": 0.06, "mean_absolute_difference_as_percent_of_the_mean_size": 27.9, "mean_absolute_difference_in_changes_between_members_as_percent_of_their_mean_size": 14.0}, "PBE0-D3(BJ) against r²SCAN+rVV10": {"on_each_member's_sign": {"agree": 1, "disagree": 0, "too_close_to_tell": 1}, "on_each_pair's_order": {"agree": 1, "disagree": 0}, "mean_difference": 0.15, "mean_absolute_difference_as_percent_of_the_mean_size": 69.8, "mean_absolute_difference_in_changes_between_members_as_percent_of_their_mean_size": 0.0}}}, {"quantity": "the barrier at the bond with the lowest top, in eV", "methods_and_checks": ["Plane-wave PAW DFT in VASP 6.6.1, at Γ, in periodic amorphous cells with no surface, which a learned potential quenched or annealed and DFT relaxed. The learned potential PET-MAD searched the bonds, and r²SCAN+rVV10 repeated a few. The other methods are single points at its structures. A molecule H–Y splits across a bond M–X, to give M–Y and X–H. It reacts, with no second one to help it, and energies have no zero-point term. A top is a path's highest saddle, and its barrier counts from the lowest minimum found before it, inside the film. A lowest value is among the few bonds that DFT repeated, and a typical one is a mean over about three near the potential's median. Energies over the free gas include the strain of making room in a cell of fixed volume, which a surface would spare, and which can outweigh the bonds' own energies in a dense film or for a large molecule. At a metal, Y usually ends among several cations, of which M is only one and needn't be the nearest, so a film's different bonds can give much the same products. In a silicate X may have no second Si, so that the reaction there cuts no bridge between two Si. These reactions missed our thin check against measurements: the lowest energies of reaction were about 1.1 eV (530%) too low, the measured ones lay between our lowest and typical ones, and one of three orders was wrong. In small molecules all four functionals put such tops about 0.2 eV (15%) under CCSD(T)'s, so their agreement doesn't bound the error. A typical value is also unsure by about 0.2 eV (11 to 27%), from the choice of bonds. In films with a metal, a harder search moved values by up to 0.4 eV (about half their size), and a large molecule's typical ones by far more."], "members": [{"member": "Si–N", "note": "M and X stay bonded.", "r²SCAN+rVV10": 0.25, "r²SCAN": 0.24, "rev-vdW-DF2": 0.24, "PBE0-D3(BJ)": 0.31}, {"member": "Si–O", "r²SCAN+rVV10": 0.64, "r²SCAN": 0.65, "rev-vdW-DF2": 0.59, "PBE0-D3(BJ)": 0.71}], "agreement": {"margin": 0.1, "all methods": {"on_each_member's_sign": {"agree": 2, "disagree": 0}, "on_each_pair's_order": {"agree": 1, "disagree": 0}}, "r²SCAN against r²SCAN+rVV10": {"on_each_member's_sign": {"agree": 2, "disagree": 0}, "on_each_pair's_order": {"agree": 1, "disagree": 0}, "mean_difference": 0.0, "mean_absolute_difference_as_percent_of_the_mean_size": 2.2, "mean_absolute_difference_in_changes_between_members_as_percent_of_their_mean_size": 5.1}, "rev-vdW-DF2 against r²SCAN+rVV10": {"on_each_member's_sign": {"agree": 2, "disagree": 0}, "on_each_pair's_order": {"agree": 1, "disagree": 0}, "mean_difference": -0.03, "mean_absolute_difference_as_percent_of_the_mean_size": 6.7, "mean_absolute_difference_in_changes_between_members_as_percent_of_their_mean_size": 10.3}, "PBE0-D3(BJ) against r²SCAN+rVV10": {"on_each_member's_sign": {"agree": 2, "disagree": 0}, "on_each_pair's_order": {"agree": 1, "disagree": 0}, "mean_difference": 0.065, "mean_absolute_difference_as_percent_of_the_mean_size": 14.6, "mean_absolute_difference_in_changes_between_members_as_percent_of_their_mean_size": 2.6}}}, {"quantity": "the lowest energy of reaction, in eV", "methods_and_checks": ["Plane-wave PAW DFT in VASP 6.6.1, at Γ, in periodic amorphous cells with no surface, which a learned potential quenched or annealed and DFT relaxed. The learned potential PET-MAD searched the bonds, and r²SCAN+rVV10 repeated a few. The other methods are single points at its structures. A molecule H–Y splits across a bond M–X, to give M–Y and X–H. It reacts, with no second one to help it, and energies have no zero-point term. A top is a path's highest saddle, and its barrier counts from the lowest minimum found before it, inside the film. A lowest value is among the few bonds that DFT repeated, and a typical one is a mean over about three near the potential's median. Energies over the free gas include the strain of making room in a cell of fixed volume, which a surface would spare, and which can outweigh the bonds' own energies in a dense film or for a large molecule. At a metal, Y usually ends among several cations, of which M is only one and needn't be the nearest, so a film's different bonds can give much the same products. In a silicate X may have no second Si, so that the reaction there cuts no bridge between two Si. These reactions missed our thin check against measurements: the lowest energies of reaction were about 1.1 eV (530%) too low, the measured ones lay between our lowest and typical ones, and one of three orders was wrong. In small molecules all four functionals put such tops about 0.2 eV (15%) under CCSD(T)'s, so their agreement doesn't bound the error. A typical value is also unsure by about 0.2 eV (11 to 27%), from the choice of bonds. In films with a metal, a harder search moved values by up to 0.4 eV (about half their size), and a large molecule's typical ones by far more."], "members": [{"member": "Si–N", "r²SCAN+rVV10": -2.89, "r²SCAN": -2.79, "rev-vdW-DF2": -2.33, "PBE0-D3(BJ)": -2.84}, {"member": "Si–O", "note": "M and X stay bonded.", "r²SCAN+rVV10": -1.6, "r²SCAN": -1.43, "rev-vdW-DF2": -1.28, "PBE0-D3(BJ)": -1.49}], "agreement": {"margin": 0.1, "all methods": {"on_each_member's_sign": {"agree": 2, "disagree": 0}, "on_each_pair's_order": {"agree": 1, "disagree": 0}}, "r²SCAN against r²SCAN+rVV10": {"on_each_member's_sign": {"agree": 2, "disagree": 0}, "on_each_pair's_order": {"agree": 1, "disagree": 0}, "mean_difference": 0.135, "mean_absolute_difference_as_percent_of_the_mean_size": 6.0, "mean_absolute_difference_in_changes_between_members_as_percent_of_their_mean_size": 5.4}, "rev-vdW-DF2 against r²SCAN+rVV10": {"on_each_member's_sign": {"agree": 2, "disagree": 0}, "on_each_pair's_order": {"agree": 1, "disagree": 0}, "mean_difference": 0.44, "mean_absolute_difference_as_percent_of_the_mean_size": 19.6, "mean_absolute_difference_in_changes_between_members_as_percent_of_their_mean_size": 18.6}, "PBE0-D3(BJ) against r²SCAN+rVV10": {"on_each_member's_sign": {"agree": 2, "disagree": 0}, "on_each_pair's_order": {"agree": 1, "disagree": 0}, "mean_difference": 0.08, "mean_absolute_difference_as_percent_of_the_mean_size": 3.6, "mean_absolute_difference_in_changes_between_members_as_percent_of_their_mean_size": 4.7}}}, {"quantity": "a typical top over the free gas, in eV", "methods_and_checks": ["Plane-wave PAW DFT in VASP 6.6.1, at Γ, in periodic amorphous cells with no surface, which a learned potential quenched or annealed and DFT relaxed. The learned potential PET-MAD searched the bonds, and r²SCAN+rVV10 repeated a few. The other methods are single points at its structures. A molecule H–Y splits across a bond M–X, to give M–Y and X–H. It reacts, with no second one to help it, and energies have no zero-point term. A top is a path's highest saddle, and its barrier counts from the lowest minimum found before it, inside the film. A lowest value is among the few bonds that DFT repeated, and a typical one is a mean over about three near the potential's median. Energies over the free gas include the strain of making room in a cell of fixed volume, which a surface would spare, and which can outweigh the bonds' own energies in a dense film or for a large molecule. At a metal, Y usually ends among several cations, of which M is only one and needn't be the nearest, so a film's different bonds can give much the same products. In a silicate X may have no second Si, so that the reaction there cuts no bridge between two Si. These reactions missed our thin check against measurements: the lowest energies of reaction were about 1.1 eV (530%) too low, the measured ones lay between our lowest and typical ones, and one of three orders was wrong. In small molecules all four functionals put such tops about 0.2 eV (15%) under CCSD(T)'s, so their agreement doesn't bound the error. A typical value is also unsure by about 0.2 eV (11 to 27%), from the choice of bonds. In films with a metal, a harder search moved values by up to 0.4 eV (about half their size), and a large molecule's typical ones by far more."], "members": [{"member": "Si–N", "note": "It's over 3 bonds. M and X stay bonded at 3 of them. A doubt at one of them: The path's own end is only 0.05 eV under its top, so the way on to the products' lowest form may pass higher.", "r²SCAN+rVV10": 0.87, "r²SCAN": 1.04, "rev-vdW-DF2": 0.95, "PBE0-D3(BJ)": 1.02}, {"member": "Si–O", "note": "It's over 3 bonds. M and X stay bonded at 1 of them. A doubt at one of them: The path's own end is only 0.18 eV under its top, so the way on to the products' lowest form may pass higher. A doubt at one of them: The path's stretches weren't all joined by saddles' own descents, so it may have a further hump.", "r²SCAN+rVV10": 1.03, "r²SCAN": 1.21, "rev-vdW-DF2": 1.03, "PBE0-D3(BJ)": 1.2}], "agreement": {"margin": 0.1, "all methods": {"on_each_member's_sign": {"agree": 2, "disagree": 0}, "on_each_pair's_order": {"agree": 0, "disagree": 0, "too_close_to_tell": 1}}, "r²SCAN against r²SCAN+rVV10": {"on_each_member's_sign": {"agree": 2, "disagree": 0}, "on_each_pair's_order": {"agree": 1, "disagree": 0}, "mean_difference": 0.175, "mean_absolute_difference_as_percent_of_the_mean_size": 18.4, "mean_absolute_difference_in_changes_between_members_as_percent_of_their_mean_size": 6.2}, "rev-vdW-DF2 against r²SCAN+rVV10": {"on_each_member's_sign": {"agree": 2, "disagree": 0}, "on_each_pair's_order": {"agree": 0, "disagree": 0, "too_close_to_tell": 1}, "mean_difference": 0.04, "mean_absolute_difference_as_percent_of_the_mean_size": 4.2, "mean_absolute_difference_in_changes_between_members_as_percent_of_their_mean_size": 50.0}, "PBE0-D3(BJ) against r²SCAN+rVV10": {"on_each_member's_sign": {"agree": 2, "disagree": 0}, "on_each_pair's_order": {"agree": 1, "disagree": 0}, "mean_difference": 0.16, "mean_absolute_difference_as_percent_of_the_mean_size": 16.8, "mean_absolute_difference_in_changes_between_members_as_percent_of_their_mean_size": 12.5}}}, {"quantity": "a typical barrier, in eV", "methods_and_checks": ["Plane-wave PAW DFT in VASP 6.6.1, at Γ, in periodic amorphous cells with no surface, which a learned potential quenched or annealed and DFT relaxed. The learned potential PET-MAD searched the bonds, and r²SCAN+rVV10 repeated a few. The other methods are single points at its structures. A molecule H–Y splits across a bond M–X, to give M–Y and X–H. It reacts, with no second one to help it, and energies have no zero-point term. A top is a path's highest saddle, and its barrier counts from the lowest minimum found before it, inside the film. A lowest value is among the few bonds that DFT repeated, and a typical one is a mean over about three near the potential's median. Energies over the free gas include the strain of making room in a cell of fixed volume, which a surface would spare, and which can outweigh the bonds' own energies in a dense film or for a large molecule. At a metal, Y usually ends among several cations, of which M is only one and needn't be the nearest, so a film's different bonds can give much the same products. In a silicate X may have no second Si, so that the reaction there cuts no bridge between two Si. These reactions missed our thin check against measurements: the lowest energies of reaction were about 1.1 eV (530%) too low, the measured ones lay between our lowest and typical ones, and one of three orders was wrong. In small molecules all four functionals put such tops about 0.2 eV (15%) under CCSD(T)'s, so their agreement doesn't bound the error. A typical value is also unsure by about 0.2 eV (11 to 27%), from the choice of bonds. In films with a metal, a harder search moved values by up to 0.4 eV (about half their size), and a large molecule's typical ones by far more."], "members": [{"member": "Si–N", "note": "It's over 3 bonds. M and X stay bonded at 3 of them. A doubt at one of them: The path's own end is only 0.05 eV under its top, so the way on to the products' lowest form may pass higher.", "r²SCAN+rVV10": 1.39, "r²SCAN": 1.39, "rev-vdW-DF2": 1.36, "PBE0-D3(BJ)": 1.42}, {"member": "Si–O", "note": "It's over 3 bonds. M and X stay bonded at 1 of them. A doubt at one of them: The path's own end is only 0.18 eV under its top, so the way on to the products' lowest form may pass higher. A doubt at one of them: The path's stretches weren't all joined by saddles' own descents, so it may have a further hump.", "r²SCAN+rVV10": 1.49, "r²SCAN": 1.51, "rev-vdW-DF2": 1.39, "PBE0-D3(BJ)": 1.54}], "agreement": {"margin": 0.1, "all methods": {"on_each_member's_sign": {"agree": 2, "disagree": 0}, "on_each_pair's_order": {"agree": 0, "disagree": 0, "too_close_to_tell": 1}}, "r²SCAN against r²SCAN+rVV10": {"on_each_member's_sign": {"agree": 2, "disagree": 0}, "on_each_pair's_order": {"agree": 0, "disagree": 0, "too_close_to_tell": 1}, "mean_difference": 0.01, "mean_absolute_difference_as_percent_of_the_mean_size": 0.7, "mean_absolute_difference_in_changes_between_members_as_percent_of_their_mean_size": 20.0}, "rev-vdW-DF2 against r²SCAN+rVV10": {"on_each_member's_sign": {"agree": 2, "disagree": 0}, "on_each_pair's_order": {"agree": 0, "disagree": 0, "too_close_to_tell": 1}, "mean_difference": -0.065, "mean_absolute_difference_as_percent_of_the_mean_size": 4.5, "mean_absolute_difference_in_changes_between_members_as_percent_of_their_mean_size": 70.0}, "PBE0-D3(BJ) against r²SCAN+rVV10": {"on_each_member's_sign": {"agree": 2, "disagree": 0}, "on_each_pair's_order": {"agree": 0, "disagree": 0, "too_close_to_tell": 1}, "mean_difference": 0.04, "mean_absolute_difference_as_percent_of_the_mean_size": 2.8, "mean_absolute_difference_in_changes_between_members_as_percent_of_their_mean_size": 20.0}}}, {"quantity": "a typical energy of reaction, in eV", "methods_and_checks": ["Plane-wave PAW DFT in VASP 6.6.1, at Γ, in periodic amorphous cells with no surface, which a learned potential quenched or annealed and DFT relaxed. The learned potential PET-MAD searched the bonds, and r²SCAN+rVV10 repeated a few. The other methods are single points at its structures. A molecule H–Y splits across a bond M–X, to give M–Y and X–H. It reacts, with no second one to help it, and energies have no zero-point term. A top is a path's highest saddle, and its barrier counts from the lowest minimum found before it, inside the film. A lowest value is among the few bonds that DFT repeated, and a typical one is a mean over about three near the potential's median. Energies over the free gas include the strain of making room in a cell of fixed volume, which a surface would spare, and which can outweigh the bonds' own energies in a dense film or for a large molecule. At a metal, Y usually ends among several cations, of which M is only one and needn't be the nearest, so a film's different bonds can give much the same products. In a silicate X may have no second Si, so that the reaction there cuts no bridge between two Si. These reactions missed our thin check against measurements: the lowest energies of reaction were about 1.1 eV (530%) too low, the measured ones lay between our lowest and typical ones, and one of three orders was wrong. In small molecules all four functionals put such tops about 0.2 eV (15%) under CCSD(T)'s, so their agreement doesn't bound the error. A typical value is also unsure by about 0.2 eV (11 to 27%), from the choice of bonds. In films with a metal, a harder search moved values by up to 0.4 eV (about half their size), and a large molecule's typical ones by far more."], "members": [{"member": "Si–N", "note": "It's over 3 bonds. M and X stay bonded at 3 of them.", "r²SCAN+rVV10": 0.09, "r²SCAN": 0.25, "rev-vdW-DF2": 0.22, "PBE0-D3(BJ)": 0.21}, {"member": "Si–O", "note": "It's over 3 bonds. M and X stay bonded at 1 of them.", "r²SCAN+rVV10": 0.3, "r²SCAN": 0.48, "rev-vdW-DF2": 0.42, "PBE0-D3(BJ)": 0.44}], "agreement": {"margin": 0.1, "all methods": {"on_each_member's_sign": {"agree": 1, "disagree": 0, "too_close_to_tell": 1}, "on_each_pair's_order": {"agree": 1, "disagree": 0}}, "r²SCAN against r²SCAN+rVV10": {"on_each_member's_sign": {"agree": 1, "disagree": 0, "too_close_to_tell": 1}, "on_each_pair's_order": {"agree": 1, "disagree": 0}, "mean_difference": 0.17, "mean_absolute_difference_as_percent_of_the_mean_size": 87.2, "mean_absolute_difference_in_changes_between_members_as_percent_of_their_mean_size": 9.5}, "rev-vdW-DF2 against r²SCAN+rVV10": {"on_each_member's_sign": {"agree": 1, "disagree": 0, "too_close_to_tell": 1}, "on_each_pair's_order": {"agree": 1, "disagree": 0}, "mean_difference": 0.125, "mean_absolute_difference_as_percent_of_the_mean_size": 64.1, "mean_absolute_difference_in_changes_between_members_as_percent_of_their_mean_size": 4.8}, "PBE0-D3(BJ) against r²SCAN+rVV10": {"on_each_member's_sign": {"agree": 1, "disagree": 0, "too_close_to_tell": 1}, "on_each_pair's_order": {"agree": 1, "disagree": 0}, "mean_difference": 0.13, "mean_absolute_difference_as_percent_of_the_mean_size": 66.7, "mean_absolute_difference_in_changes_between_members_as_percent_of_their_mean_size": 9.5}}}]}